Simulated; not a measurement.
{"formula": "Mg5Rh2Zn5", "space_group": "C2/m", "property": "electric field gradients and quadrupole couplings", "method": {"name": "r²SCAN", "program": "dft", "known_error": "In our tests on 74 crystals, 83 quadrupole couplings of various elements lay typically 10% from the measured ones, and within 25% four times in five, though small ones can be far off."}, "notes": ["The gradients are for atoms at rest. Vzz is the tensor's principal value of largest size. A coupling is the size of eQVzz/h, for the isotope's tabulated quadrupole moment Q (Stone, IAEA, INDC(NDS)-0833, 2021). A site's number counts its element's sites in the structure's order."], "caution": "Some of these results are doubtful; see the notes after them.", "values": {"sites": {"Mg1": {"Vzz_1e21_V_per_m2": 2.63, "asymmetry": 0.0, "isotope": "25Mg", "quadrupole_coupling_size_MHz": 12.7, "highest_NQR_line_MHz": 3.8}, "Mg2": {"Vzz_1e21_V_per_m2": 1.4, "asymmetry": 0.14, "isotope": "25Mg", "quadrupole_coupling_size_MHz": 6.73, "highest_NQR_line_MHz": 2.01}, "Mg3": {"Vzz_1e21_V_per_m2": 0.07, "asymmetry": 0.29, "isotope": "25Mg", "quadrupole_coupling_size_MHz": 0.355, "highest_NQR_line_MHz": 0.105}, "Rh": {"Vzz_1e21_V_per_m2": -4.59, "asymmetry": 0.11}, "Zn1": {"Vzz_1e21_V_per_m2": -11.8, "asymmetry": 0.14, "Vzz_axis": "towards a neighbouring Rh", "isotope": "67Zn", "quadrupole_coupling_size_MHz": 34.9, "highest_NQR_line_MHz": 10.4}, "Zn2": {"Vzz_1e21_V_per_m2": 8.07, "asymmetry": 0.06, "Vzz_axis": "at 88° to its shortest bond (to Rh)", "isotope": "67Zn", "quadrupole_coupling_size_MHz": 23.8, "highest_NQR_line_MHz": 7.14}, "Zn3": {"Vzz_1e21_V_per_m2": -4.45, "asymmetry": 0.03, "Vzz_axis": "along its bonds to Mg and Rh", "isotope": "67Zn", "quadrupole_coupling_size_MHz": 13.1, "highest_NQR_line_MHz": 3.94}}}, "structure": {"cell": {"a": 7.59, "b": 4.434, "c": 12.208, "beta": 103.31}, "sites": [["Mg", "2a", 0, 0, 0], ["Mg", "4i", 0.1918, 0, 0.5952], ["Mg", "4i", 0.2696, 0, 0.8311], ["Rh", "4i", 0.4403, 0, 0.2892], ["Zn", "2d", 0, 0.5, 0.5], ["Zn", "4i", 0.1063, 0, 0.2934], ["Zn", "4i", 0.3608, 0, 0.0694]], "relaxed_in": "r²SCAN", "starting_structure": "a calculated one from the Alexandria database"}, "ground_state": {"method": "r²SCAN", "program": "dft", "energy_above_hull_meV_per_atom": 111, "magnetic_order": "none"}, "notes_on_the_results": {"notes": ["At Mg1, Mg2, Mg3 and Rh, a coarser mesh of k-points may change the gradient by up to a quarter, or by 0.04 × 10²¹ V/m² where it is small."]}, "run_times": {"this_property": ["r²SCAN single point with electric field gradients, 2 runs (12 atoms): 15 s (484 k-points) and 19 s (960 k-points) on 16 vCPUs (AMD EPYC)."]}}